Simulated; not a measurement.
{"formula": "K5AlW6O22", "space_group": "C2", "property": "band gap", "method": {"name": "HSE06, without phonons or spin–orbit coupling, but for the values that name the coupling", "program": "dft"}, "notes": ["The change that spin–orbit coupling makes to the gap is from HSE06 made self-consistent with it.", "Coordinates of k are in the reciprocal axes of the conventional cell."], "structure": {"cell": {"a": 13.55, "b": 7.745, "c": 20.307, "beta": 99.69}, "sites": [["K", "2a", 0, 0, 0], ["K", "2b", 0, 0.3538, 0.5], ["K", "4c", 0.0421, 0.1989, 0.2966], ["K", "4c", 0.0891, 0.6232, 0.8012], ["K", "4c", 0.1642, 0.8647, 0.1785], ["K", "4c", 0.1893, 0.9383, 0.6722], ["Al", "2a", 0, 0.4675, 0], ["Al", "2b", 0, 0.837, 0.5], ["W", "4c", 0.0788, 0.7229, 0.3554], ["W", "4c", 0.1381, 0.0734, 0.8644], ["W", "4c", 0.1517, 0.3767, 0.1437], ["W", "4c", 0.2053, 0.4118, 0.6373], ["W", "4c", 0.2262, 0.6778, 0.9966], ["W", "4c", 0.2276, 0.0435, 0.4978], ["O", "4c", -0.001, 0.8652, 0.3043], ["O", "4c", 0.0176, 0.7168, 0.4304], ["O", "4c", 0.0325, 0.9428, 0.8652], ["O", "4c", 0.0458, 0.5252, 0.3177], ["O", "4c", 0.0569, 0.3435, 0.0677], ["O", "4c", 0.0951, 0.5407, 0.1824], ["O", "4c", 0.0956, 0.5992, 0.9758], ["O", "4c", 0.1036, 0.2687, 0.6296], ["O", "4c", 0.1089, 0.966, 0.5219], ["O", "4c", 0.1125, 0.2495, 0.8102], ["O", "4c", 0.1391, 0.1784, 0.9501], ["O", "4c", 0.1389, 0.1963, 0.1934], ["O", "4c", 0.1641, 0.5312, 0.5541], ["O", "4c", 0.1721, 0.9237, 0.4082], ["O", "4c", 0.1949, 0.5743, 0.6952], ["O", "4c", 0.199, 0.57, 0.4217], ["O", "4c", 0.1988, 0.7636, 0.3115], ["O", "4c", 0.2064, 0.9244, 0.8122], ["O", "4c", 0.1996, 0.2609, 0.4785], ["O", "4c", 0.2065, 0.8953, 0.0164], ["O", "4c", 0.2189, 0.5623, 0.0868], ["O", "4c", 0.2414, 0.1975, 0.0845]], "relaxed_in": "r²SCAN", "starting_structure": "a calculated one from the Materials Cloud three-dimensional crystals database, as copied in the data set Massive Atomic Diversity"}, "values": {"band_gap_eV": 5.17, "gap_type": "direct", "valence_top_at": "zone-boundary point k = (1, 0, 0)", "conduction_bottom_at": "zone-boundary point k = (1, 0, 0)", "least_direct_gap_eV": 5.17, "band_gap_with_spin_orbit_eV": 5.12, "least_direct_gap_with_spin_orbit_eV": 5.12}, "ground_state": {"method": "r²SCAN", "program": "dft", "energy_above_hull_meV_per_atom": 11, "band_gap_eV": 4.1, "band_gap_with_spin_orbit_eV": 4.04, "magnetic_order": "none"}, "notes_on_the_results": {"on_the_method": {"known_error": "In our tests on 35 oxides of early transition metals to which it gave over 4 eV, HSE06's gap was always wider than the measured one, mostly an edge of absorption, by 1.0 eV on average."}}, "run_times": {"this_property": ["HSE06 single point with band energies, 2 runs (68 atoms, 9 k-points): 1.9 min (bands at 1 k-point) and 3.0 min (bands at 5 k-points) on 32 vCPUs (Intel Xeon).", "HSE06+SOC single point with band energies (68 atoms, 9 k-points, bands at 1 k-point): 14 min on 32 vCPUs (Intel Xeon).", "Together these used 10 vCPU-hours."]}}